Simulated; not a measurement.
{"formula": "MnPd2Cu3", "space_group": "Fddd", "property": "altermagnetism and spin splitting", "method": {"name": "r²SCAN", "program": "dft", "known_error": "Its classing of a given order agreed with a second analysis for all 137 antiferromagnets in our tests, so it is as sure as the calculated order and structure."}, "notes": ["In the calculated order, spins are opposed in half of the Mn–Mn pairs at 4.57 Å and in all at 4.65 Å. The real crystal's pattern can be another.", "The remaining notes are on the crystal's structure and ground state.", "The crystal's relaxation began in space group C2/c with 12 atoms in the primitive cell, and ended within 0.03 Å of the higher symmetry of space group Fddd.", "r²SCAN can give a metal moments that are too large, or that the real one lacks, and can choose the wrong order."], "values": {"is_altermagnet": false, "largest_spin_moment_within_a_sphere_μB": 4.03}, "structure": {"origin_choice": 2, "cell": {"a": 5.279, "b": 7.651, "c": 15.734}, "sites": [["Mn", "8a", 0.125, 0.125, 0.125], ["Pd", "16g", 0.125, 0.125, 0.2983], ["Cu", "8b", 0.125, 0.125, 0.625], ["Cu", "16g", 0.125, 0.125, 0.4646]], "relaxed_in": "r²SCAN", "starting_structure": "a calculated one from the Alexandria database"}, "ground_state": {"method": "r²SCAN", "program": "dft", "energy_above_hull_meV_per_atom": 55, "magnetic_order": "antiferromagnetic"}, "notes_on_the_results": {"notes": ["It isn't an altermagnet, since a translation takes one spin's atoms to the other's, which makes the two spins' bands the same at every k-point. None of the orders that were searched is one."]}}